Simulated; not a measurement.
{"title": "The residual resistivity of NiSi (MnP type) with Pd on sites of Ni, 3.1 for each 100 of all its sites, which is 6% of its Ni sites", "composition, at.%": {"Ni": 46.9, "Si": 50.0, "Pd": 3.1}, "the perfect crystal": "NiSi (MnP type), Pnma (62)", "series": ["The residual resistivity of NiSi (MnP type) with Pd on sites of Ni", "The residual resistivity of NiSi (MnP type) with defects, about 3 for each 100 of all the crystal's sites", "The residual resistivity of silicides with Pd on sites of the other element, about 3 for each 100 of all the crystal's sites"], "method": "The Kubo–Greenwood formula, summed by our own script on the levels and velocities of plane-wave PAW DFT in VASP 6.6.1, in r²SCAN, PBEsol and LDA, all on structures that PBEsol relaxed at 400 eV on 2×2×2 k-points. Each method has one self-consistent run on each cell, on 8 other inequivalent k-points, at 400 eV, with a Gaussian smearing of 0.1 eV and the PBE PAW datasets Si, Ni and Pd. These cells have no spin, since PBEsol, begun with parallel moments, had kept none over 0.15 μB by the end of its relaxation, though its iterations can lose weak ones. A periodic cell conducts perfectly by itself, so each one's conductivity, as a mean over directions, was summed with an added scattering rate η of 0.1 to 0.5 eV (a Lorentzian's half width), and fitted to 1/(ρ + aη) + cη. The result is the cells' mean ρ, and the extrapolation is our own. The atoms are at rest, so it leaves out phonons, as well as grain boundaries, surfaces, spin–orbit coupling and localisation beyond the cell.", "structures found by": "Three supercells of different shapes each had 96 Ni and 96 Si sites. In each, 6 random Ni atoms were replaced by Pd. Each cell was shaken and relaxed on the learned potential PET-MAD, and PBEsol then relaxed its atoms and its cell. The disorder is frozen in, and wasn't annealed. We didn't calculate whether the crystal would hold so much, or would hold it in this form, so a real film may instead have other defects, clusters or a second phase.", "our tests": "We compared about 680 of our results with about 3 defects for each 100 sites, in PBEsol, with the dilute limit by another method and program, which they needn't match exactly. In hosts with ample carriers, about 530 defects with no spin gave a median of 0.99 times that limit, with four fifths between 0.78 and 1.22 times, and all between 0.3 and 2.5. Another 70 weak scatterers, whose limit is under 5 µΩ·cm, gave 0.8 to 2.3 times, and 34 that were run with spin 0.2 to 1.9. In semimetals and other hosts with few carriers, 46 gave 0.1 to 3.3 times. That leaves out the cases that we call unresolved and ten whose guests lay in another place, and no larger amount was compared. The functionals share these errors, so their spread is no bound on them.", "lab check": "This method narrowly passed its lab check on crystals. r²SCAN (or PBEsol, for three with moments) was off by a factor of 1.32 on average, where our limit for passing is 1.35, against the measured residual resistivities of 21 crystals with 2 to 26% of vacancies or solutes. It gave 0.6 to 1.3 times the measured value, but 3.5 times for one nitride whose perfect crystal is unstable. It put in the right order all ten pairs that differ only in amount, and whose measured values differ by over 20%. None had interstitials or exchanged atoms, and none was of NiAl, TiN, Ru, Mo, Rh or Ir.", "doubts": ["The perfect crystal should give zero, but gives 0.92 µΩ·cm in r²SCAN, 0.95 µΩ·cm in PBEsol and 0.94 µΩ·cm in LDA, as the fit can take low transitions between a crystal's own bands for scattering. This value may be too high by about as much.", "Some of these results are doubtful; see the notes after them."], "the methods' range, as % of their mean": 3, "each element's rough share of the states at the Fermi level within the atoms' spheres, in r²SCAN, %": {"Ni": 77, "Si": 19, "Pd": 3}, "the first cell": {"vectors, Å": [[-0.005, 6.703, -11.15], [-10.275, -6.695, -5.575], [-10.271, 6.696, 5.566]], "atoms, Å": [["Si", -14.48, 0.83, -5.09], ["Si", -13.76, 2.51, -2.31], ["Si", -11.19, 2.51, -0.5], ["Si", -11.92, 0.84, -3.27], ["Si", -14.48, 0.84, 0.44], ["Si", -13.71, 9.17, -7.94], ["Si", -11.2, 9.22, -6.07], ["Si", -11.92, 7.54, -8.86], ["Si", -14.48, 4.19, -10.69], ["Si", -13.76, 5.86, -7.9], ["Si", -11.21, 5.88, -6.05], ["Si", -11.95, 4.19, -8.84], ["Si", -14.47, 4.17, -5.09], ["Si", -13.73, 5.85, -2.3], ["Si", -11.18, 5.86, -0.47], ["Si", -11.92, 4.18, -3.26], ["Si", -14.48, 4.19, 0.45], ["Si", -3.42, -0.79, -2.35], ["Si", -11.21, 12.57, -6.09], ["Si", -11.92, 4.19, 2.29], ["Si", -14.46, 7.54, -5.09], ["Si", -3.47, 2.51, -7.87], ["Si", -11.19, 9.21, -0.47], ["Si", -11.92, 7.54, -3.26], ["Si", -9.36, -2.51, -5.12], ["Si", -8.64, -0.83, -2.34], ["Si", -6.08, 5.92, -11.56], ["Si", -6.84, -2.51, -3.35], ["Si", -9.47, 0.81, -10.64], ["Si", -8.68, 2.53, -7.78], ["Si", -5.99, 2.52, -6.12], ["Si", -6.76, 0.78, -8.76], ["Si", -9.42, 0.8, -5.12], ["Si", -8.67, 2.52, -2.23], ["Si", -6.05, 2.51, -0.49], ["Si", -6.76, 0.78, -3.21], ["Si", -9.37, 0.83, 0.47], ["Si", -8.66, 9.27, -7.96], ["Si", -6.01, 9.25, -6.03], ["Si", -6.75, 7.54, -8.92], ["Si", -9.42, 4.22, -10.73], ["Si", -8.68, 5.81, -7.95], ["Si", -6.0, 5.83, -5.99], ["Si", -6.74, 4.28, -8.77], ["Si", -9.41, 4.24, -5.13], ["Si", -8.63, 5.86, -2.31], ["Si", -6.05, 5.87, -0.47], ["Si", -6.75, 4.25, -3.2], ["Si", -9.36, 4.2, 0.47], ["Si", -8.62, 5.85, 3.25], ["Si", -16.32, 5.86, -11.66], ["Si", -6.78, 4.18, 2.3], ["Si", -9.43, 7.54, -5.04], ["Si", -8.66, 9.16, -2.37], ["Si", -16.28, 2.48, -6.01], ["Si", -6.78, 7.54, -3.26], ["Si", -9.34, 7.54, 0.47], ["Si", -18.9, 2.51, -2.31], ["Si", -16.33, 2.51, -0.5], ["Si", -17.06, 0.83, -3.26], ["Si", -9.36, 10.88, -5.14], ["Si", -18.98, 5.84, -8.04], ["Si", -16.23, 5.86, -5.98], ["Si", -17.0, 4.2, -8.92], ["Si", -4.21, 0.84, -5.11], ["Si", -3.49, 2.51, -2.31], ["Si", -11.2, -4.19, -6.06], ["Si", -1.64, 0.84, -3.27], ["Si", -4.2, 0.84, 0.47], ["Si", -13.77, 2.52, -13.48], ["Si", -11.21, 2.53, -11.63], ["Si", -11.94, 0.86, -14.42], ["Si", -4.15, 4.2, -10.59], ["Si", -3.46, 5.88, -7.88], ["Si", -11.22, -0.84, -11.62], ["Si", -1.68, 4.2, -8.84], ["Si", -4.2, 4.19, -5.08], ["Si", -13.75, -0.83, -7.87], ["Si", -11.22, -0.85, -6.06], ["Si", -11.94, -2.52, -8.83], ["Si", -14.49, -2.51, -5.1], ["Si", -13.76, -0.83, -2.32], ["Si", -11.22, 5.87, -11.65], ["Si", -11.94, -2.51, -3.28], ["Si", -14.48, 0.84, -10.68], ["Si", -13.76, 2.51, -7.89], ["Si", -11.2, 2.52, -6.05], ["Si", -11.94, 0.86, -8.83], ["Si", -9.37, -5.87, -5.12], ["Si", -8.66, 2.57, -13.53], ["Si", -5.97, 2.49, -11.59], ["Si", -17.01, 7.53, -8.95], ["Si", -9.42, -2.51, -10.6], ["Si", -8.65, -0.84, -7.88], ["Si", -6.05, -0.84, -6.04], ["Si", -17.06, 4.18, -3.25], ["Ni", -15.36, 0.84, -1.76], ["Ni", -12.88, 2.51, -4.52], ["Ni", -10.33, 2.52, -3.83], ["Ni", -12.79, 0.84, -1.06], ["Ni", -15.33, 7.52, -7.35], ["Ni", -12.88, 2.51, 1.02], ["Ni", -10.33, 2.52, 1.71], ["Ni", -12.79, 7.53, -6.63], ["Ni", -15.34, 4.18, -7.32], ["Ni", -12.9, 5.87, -10.12], ["Ni", -10.36, 5.86, -9.43], ["Ni", -12.8, 4.19, -6.62], ["Ni", -15.36, 4.19, -1.75], ["Ni", -12.88, 5.86, -4.52], ["Ni", -10.34, 5.86, -3.81], ["Ni", -12.79, 4.18, -1.05], ["Ni", -12.87, 5.86, 1.03], ["Ni", -10.31, 5.87, 1.73], ["Ni", -12.78, 10.88, -6.64], ["Ni", -5.05, 0.81, -7.31], ["Ni", -12.88, 9.2, -4.53], ["Ni", -10.35, 9.24, -3.85], ["Ni", -12.78, 7.53, -1.04], ["Ni", -10.26, 4.2, -12.92], ["Ni", -7.77, -0.81, -4.55], ["Ni", -5.16, -0.82, -3.86], ["Ni", -7.69, 4.22, -12.23], ["Ni", -10.26, 0.83, -7.31], ["Ni", -5.15, 2.51, -9.37], ["Ni", -7.67, 0.81, -6.62], ["Ni", -10.24, 0.82, -1.75], ["Ni", -5.16, 2.51, -3.83], ["Ni", -7.68, 0.83, -1.03], ["Ni", -10.26, 7.54, -7.33], ["Ni", -7.75, 2.52, 1.02], ["Ni", -5.18, 2.52, 1.72], ["Ni", -10.27, 4.21, -7.32], ["Ni", -7.79, 5.85, -10.11], ["Ni", -5.15, 5.88, -9.39], ["Ni", -7.66, 4.24, -6.61], ["Ni", -10.23, 4.2, -1.74], ["Ni", -7.75, 5.85, -4.5], ["Ni", -5.16, 5.88, -3.81], ["Ni", -7.65, 4.2, -1.03], ["Ni", -10.24, 10.89, -7.34], ["Ni", -7.75, 5.86, 1.04], ["Ni", -15.46, -0.84, -3.83], ["Ni", -7.66, 10.88, -6.64], ["Ni", -10.23, 7.54, -1.74], ["Ni", -7.75, 9.23, -4.53], ["Ni", -15.44, 2.51, -9.41], ["Ni", -7.65, 7.54, -1.05], ["Ni", -10.22, 7.53, 3.82], ["Ni", -18.02, 2.5, -4.5], ["Ni", -15.45, 2.51, -3.82], ["Ni", -17.93, 0.83, -1.06], ["Ni", -10.26, 10.88, -1.75], ["Ni", -18.03, 5.86, -10.16], ["Ni", -15.43, 5.86, -9.44], ["Ni", -5.07, 0.82, -1.73], ["Ni", -2.62, 2.51, -4.53], ["Ni", -10.33, -4.2, -9.39], ["Ni", -2.51, 0.86, -1.05], ["Ni", -5.08, 7.54, -7.32], ["Ni", -12.89, -4.18, -4.54], ["Ni", -10.34, -4.18, -3.86], ["Ni", -12.8, 0.86, -12.2], ["Ni", -5.04, 4.22, -7.3], ["Ni", -2.61, 5.89, -10.1], ["Ni", -10.38, -0.84, -15.03], ["Ni", -2.52, 4.19, -6.62], ["Ni", -5.07, 4.2, -1.72], ["Ni", -12.89, -0.83, -10.09], ["Ni", -10.36, -0.84, -9.37], ["Ni", -12.8, -2.52, -6.62], ["Ni", -15.36, 4.19, -12.91], ["Ni", -12.89, -0.84, -4.53], ["Ni", -10.34, -0.85, -3.84], ["Ni", -12.81, 4.19, -12.22], ["Ni", -15.36, 0.84, -7.31], ["Ni", -12.89, 2.52, -10.11], ["Ni", -10.35, 2.54, -9.39], ["Ni", -12.8, 0.85, -6.62], ["Ni", -10.27, 0.84, -12.91], ["Ni", -7.76, -4.2, -4.57], ["Ni", -15.44, 2.5, 1.69], ["Ni", -10.24, -2.52, -7.32], ["Ni", -7.75, -0.83, -10.05], ["Ni", -15.42, 5.85, -3.81], ["Ni", -7.66, -2.51, -6.62], ["Pd", -5.09, 4.22, -12.92], ["Pd", -7.75, 2.55, -10.06], ["Pd", -7.73, 2.52, -4.53], ["Pd", -7.68, 7.53, -6.62], ["Pd", -17.95, 4.2, -6.62], ["Pd", -7.68, 0.8, -12.22]]}, "notes_on_the_results": {"doubts": ["In r²SCAN, PBEsol and LDA a higher range of η moves the value by over 20%."]}, "run_times": ["relaxations with the learned potential PET-MAD, and not DFT, 4 runs (192 atoms): 35 to 2,056 s each on 4 vCPUs (AMD EPYC).", "PBEsol test for moments, in VASP, 4 runs (192 atoms): 892 to 1,545 s each on 32 vCPUs (AMD EPYC, Intel Xeon).", "PBEsol relaxation, in VASP, 4 runs (192 atoms): 1,299 to 3,079 s each on 32 vCPUs (AMD EPYC).", "r²SCAN single point with optical matrix elements, in VASP, 6 runs (192 atoms): 1,381 to 2,102 s each on 32 vCPUs (AMD EPYC, Intel Xeon).", "PBEsol single point with optical matrix elements, in VASP, 6 runs (192 atoms): 1,241 to 2,608 s each on 32 vCPUs (AMD EPYC, Intel Xeon).", "LDA single point with optical matrix elements, in VASP, 6 runs (192 atoms): 884 to 2,205 s each on 32 vCPUs (AMD EPYC, Intel Xeon)."]}